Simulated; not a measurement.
{"formula": "Sr6Br7Cl5", "space_group": "Amm2", "property": "refractive index and optical absorption", "method": {"name": "r²SCAN+rVV10 by independent particles, moved to HSE06's gap, without excitons, local fields, phonons or spin–orbit coupling", "program": "dft", "known_error": "In our tests on 54 crystals with direct gaps over 1.2 eV, it missed the refractive index measured below the gap by 3% on average, while Abbe numbers were about a quarter too high, and absorption near the edge was often only half the measured."}, "notes": ["The onsets rest on HSE06's gap, which is too narrow in such halides, and leave out excitons, which lower a real edge and so take back part of that error. In our tests on five, that gap lay from 1.5 eV under the measured edge of absorption to 0.3 above it.", "The remaining notes are on the crystal's structure and ground state.", "The gap of a halide in r²SCAN+rVV10 is typically 25 to 35% too narrow, by our tests."], "values": {"refractive_index_at_long_wavelengths": 1.66, "electronic_permittivity": 2.76, "refractive_index_at_589_nm": 1.69, "refractive_index_at_589_nm_by_polarisation": {"along a": 1.7, "along b": 1.69, "along c": 1.66}, "birefringence_at_long_wavelengths": 0.038, "birefringence_at_589_nm": 0.041, "abbe_number": 40, "onset_of_direct_absorption_at_1_per_μm_eV": 6.18, "onset_above_band_gap_eV": 0.28, "onset_of_direct_absorption_at_10_per_μm_eV": 6.89, "direct_absorption_at_589_nm_per_μm": 0, "efficiency_of_an_ideal_solar_cell_0.5_μm_thick_by_direct_absorption_percent": 0.0}, "structure": {"cell": {"a": 13.684, "b": 10.05, "c": 9.439}, "sites": [["Sr", "2a", 0, 0, 0], ["Sr", "2b", 0.5, 0, 0.4885], ["Sr", "4c", 0.1716, 0, 0.4803], ["Sr", "4c", 0.3336, 0, 0.9845], ["Br", "2a", 0, 0, 0.6849], ["Br", "4e", 0.5, 0.1988, 0.9815], ["Br", "8f", 0.1676, 0.1985, 0.9973], ["Cl", "2a", 0, 0, 0.3002], ["Cl", "4c", 0.3336, 0, 0.6792], ["Cl", "4c", 0.3374, 0, 0.2906]], "relaxed_in": "r²SCAN+rVV10", "starting_structure": "a calculated one from the Alexandria database"}, "ground_state": {"method": "r²SCAN+rVV10", "program": "dft", "energy_above_hull_meV_per_atom": 99, "magnetic_order": "none"}, "notes_on_the_results": {"notes": ["Every transition is moved up by 0.66 eV, which makes the least direct gap 5.91 eV, as in HSE06. That is also its band gap.", "The transition across r²SCAN+rVV10's least direct gap, at Γ, is weak: its Kane energy 2|p|²/m is 0.36 eV, as a mean over polarisations (0.00 along a, 1.1 along b and 0.00 along c). The first transition at that point whose mean Kane energy is 1 eV or more lies 0.20 eV higher.", "Some polarisation reaches 1 per μm at 6.12 eV, and at 6.33 eV all of them do, a spread of 0.21 eV. By axis, it is first reached at 6.33 eV along a, 6.20 eV along b and 6.12 eV along c.", "Up to 13 eV, the mean ε₂, smoothed by 0.1 eV, has a peak of 4.8 at 8.2 eV."]}, "run_times": {"this_property": ["HSE06 single point with band energies (18 atoms, 8 k-points, bands at 3 k-points): 31 s on 16 vCPUs (Intel Xeon).", "r²SCAN+rVV10 single point with independent-particle optics (18 atoms, 32 k-points, 212 bands, k·p interpolation between the k-points): 4.2 min on 4 vCPUs (Intel Xeon).", "r²SCAN+rVV10 single point with independent-particle optics (18 atoms, 32 k-points, 1 k-point for the optics, 89 empty bands): 2.1 min on 4 vCPUs (Intel Xeon).", "Together these used 34 vCPU-minutes."]}}